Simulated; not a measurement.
{"formula": "LaW2Ge2C", "space_group": "P4/mmm", "property": "Bader charges", "method": {"name": "r²SCAN, with Bader's analysis of the density", "program": "our DFT code", "known_error": "In our tests on over 100 crystals, our DFT code's and VASP's mean charges of an element differed by 0.01 e in the median, and by about 0.3 e at most, in perchlorates, where our DFT code's match a calculation with all the electrons."}, "notes": ["A Bader charge is not an oxidation state: in a salt it's usually smaller, and in an alloy it also counts how the atoms share the space.", "Our own script averages the atoms' charges, and gives any maximum of the density on a bond between two like atoms of a non-metal or metalloid to those atoms.", "Electrons between the atoms, as in an electride, count as an atom's unless the density has a maximum there.", "The values leave out spin–orbit coupling."], "structure": {"cell": {"a": 4.249, "c": 5.646}, "sites": [["La", "1a", 0, 0, 0], ["W", "2e", 0, 0.5, 0.5], ["Ge", "2h", 0.5, 0.5, 0.2216], ["C", "1b", 0, 0, 0.5]], "relaxed_in": "r²SCAN", "starting_structure": "a calculated one from the Alexandria database"}, "values": {"mean_charges_e": {"La": 1.55, "W": 0.78, "Ge": -0.73, "C": -1.64}, "mean_basin_volumes_Å3": {"La": 20.6, "W": 15.8, "Ge": 19.2, "C": 11.4}}, "ground_state": {"method": "r²SCAN", "program": "our DFT code", "energy_above_hull_meV_per_atom": 105, "magnetic_order": "none"}, "run_times": {"this_property": ["Our DFT code, r²SCAN single point with Bader charges (6 atoms, 864 k-points): 14 s on 4 vCPUs (AMD EPYC)."]}}